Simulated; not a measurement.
{"title": "Infrared bands before and after a step. First ligand exchange, on Ge(100)-(2×1), with one OH and one H on each dimer, and every OH on the same side of the row: SiMe₃(NMe₂) binds at O–H and loses NMe₂ as HNMe₂", "sort": "first ligand exchange", "process": "Steps of this sort occur in an inhibitor's adsorption for area-selective deposition. These molecules and this surface are one of many combinations that were calculated for comparison, and need not be a working process.", "equation": "O–H* + SiMe₃(NMe₂) → O–SiMe₃* + HNMe₂", "notation": "A star marks what is bound to the surface. Me is methyl and NMe₂ is dimethylamido.", "surface": "Ge(100)-(2×1), with one OH and one H on each dimer, and every OH on the same side of the row", "molecules": ["SiMe₃(NMe₂), (dimethylamino)trimethylsilane (DMATMS)", "HNMe₂, dimethylamine"], "series": [{"series": "on several surfaces: SiMe₃(NMe₂) binds at X–H and loses NMe₂ as HNMe₂", "what_changes": "the surface", "here": "Ge(100)-(2×1), with one OH and one H on each dimer, and every OH on the same side of the row"}, {"series": "on Ge(100)-(2×1), with one OH and one H on each dimer, and every OH on the same side of the row: a precursor of Si binds at O–H and loses NMe₂ as HNMe₂", "what_changes": "the rest of the precursor", "here": "SiMe₃(NMe₂)"}], "method": {"structures": "The slab was cut from the bulk crystal, with 7 atomic layers and an H-capped back. The lowest 2 layers and their H are held. The best arrangements from annealing with the learned potential PET-MAD-S were at most 0.01 eV lower in DFT. The cell has r²SCAN+rVV10's own lattice constants. A learned potential (or in a few steps a rule) proposed the step's product, and r²SCAN+rVV10 in our DFT code relaxed it and the surface before the step. Lower forms may exist. The periodic cell is 11.31 by 11.31 Å at 90°, with about 10 Å of vacuum along z. For this record each method relaxed all but the 32 held atoms again, in that same cell, by our quasi-Newton optimiser on VASP's forces, to 0.015 eV/Å unless a doubt says otherwise.", "dft": "Plane-wave PAW DFT in VASP 6.6.1, with a cutoff of 520 eV, a 2×2 mesh of k-points shifted from Γ by 0.5 and 0.5 of a step, Gaussian smearing of 0.01 eV, a dipole correction, and no spin unless a note says so. The slab's Ge has no semicore shells, but for some or all of the atoms that move. A value is r²SCAN+rVV10's unless it names another method.", "vibrations": "Each method's force constants are from central differences of its forces, at ±0.03 Å, or ±0.015 Å for an H on C, N, O, F or another H. Only the atoms whose positions are listed move: the added and the reacting groups, some other groups whose bond to H the step stretches, shortens or turns, and some of the atoms that hold them. The others are held in place, and atoms that a translation of the slab relates share their constants.", "bands": "A band gathers nearby modes with one assignment, and gives their summed intensity and their mean wavenumber, weighted by the intensities of r²SCAN+rVV10's modes. Another method's modes, and those with every moving H replaced by D, are matched by overlap, and left out where that is poor. Modes under 300 cm⁻¹ aren't given, nor the slab's own, nor most that are dark because like groups move out of phase. A band's coupling is the kinetic energy that the held neighbours would have as free masses, as a share of its own. It's stated from 4%, where the band is less sure, and the band is left out from 8%, or from 30% for a ligand's own motion. Some that are given still lie among the slab's own phonons, and would mix with them.", "assignments": "Our code makes the assignments, by each bond's share of the potential energy and the bends' kinetic energies. Shares are rough for bends, and for bonds in a ring or a bridge, so a name with a share under half is unsure too. “On” lists a group's bonded neighbours, and a dash says nothing of a bond's order. Symmetric and antisymmetric compare a bridge's bonds to like atoms, and otherwise the like bonds of the atom that is named first. A group is called hydrogen-bonded if its H points towards a C, N, O or F within 2.2 Å, and weakly so within 2.6 Å. Those limits are 2.3 and 2.9 Å for a heavier chalcogen or halogen, and 1.8 and 2.05 Å for a hydride. A force constant is the Cartesian one between the bond's two atoms, along the bond, and not a valence one.", "intensities": "An intensity is the usual double-harmonic one, per mole of cells, for only the named directions of the field. The normal one is from the slope of the whole cell's dipole, so it includes the slab's screening, and is that for a field in the vacuum. That slope is found from the forces in fields of ±0.1 V/Å. The in-plane one sums both directions, from PBEsol's Born charges by perturbation theory, with no dipole correction. These are rough on so few k-points, and what their sum misses zero by is taken off the slab's own heavy atoms. ", "anharmonicity": "“With anharmonicity” is an estimate for stretches of H, which takes each bond as a Morse oscillator whose exponent is from DFT's forces at ±0.06 Å, with one exponent for all of a carbon's H. It's rough for hydrogen-bonded groups."}, "known_errors": ["Against 31 measured bands of groups on semiconductors, r²SCAN+rVV10's wavenumbers (with anharmonicity for stretches of H, and otherwise harmonic) are a median 0.6% off, or 12 cm⁻¹, with 12 too high. 30 are within 6%, and the worst is 7% off. Of 23 differences of 20 cm⁻¹ or more between like bands, 23 have the right sign, and their median error is 30%. That passed our marks, which were a median of 2.5%, nine in ten within 6%, four signs in five, and differences to 50%.", "Intensities weren't checked on surfaces. In 21 measured bands of 8 small gases, r²SCAN+rVV10's are a median 18% off, and lie between 0.7 and 1.6 times the measured ones, which are themselves unsure by 10 to 20%.", "On 10 structures, letting one more shell of atoms move moved the bands above 1200 cm⁻¹ by a median of under 0.1% (at most 0.9%), and moved or split the lower ones by a median 0.7% (at most 7.4%). The former's intensities of over 10 km/mol changed by a median of under 1% (at most 87%).", "On 10 structures, a cutoff of 800 eV with finer grids (or on a metal a finer k-mesh and semicore shells) moved the bands above 1200 cm⁻¹ by a median 0.4% (at most 0.9%), and moved or split the lower ones by a median 0.2% (at most 2.1%). The former's intensities of over 10 km/mol changed by a median 3% (at most 25%).", "Wavenumbers are unscaled, and are for this one structure at rest, with its periodic images moving in phase. Overtones, Fermi resonances, line widths, temperature, other conformers and sites, and coupling to groups that are held are all left out."], "before_the_step": {"moving_atoms": "Ge₄H₄O₄", "modes_given": "12 of 36", "bands": [{"assignment": "O–H stretch of OH on Ge", "at": "O73 O75 O81 O83", "modes": 4, "harmonic_per_cm": {"r²SCAN+rVV10": 3758, "rev-vdW-DF2": 3622, "PBEsol": 3654}, "range_per_cm": [3754, 3763], "with_anharmonicity_per_cm": 3569, "harmonic_with_D_per_cm": 2736, "normal_intensity_km_per_mol": {"r²SCAN+rVV10": 66, "rev-vdW-DF2": 59, "PBEsol": 65}, "in_plane_intensity_km_per_mol": {"PBEsol": 170}, "bond_Å": {"r²SCAN+rVV10": 0.965, "rev-vdW-DF2": 0.976, "PBEsol": 0.976}, "force_constant_eV_per_Å2": 48.8}, {"assignment": "bend of OH on Ge", "at": "O73 O75 O81 O83", "modes": 4, "harmonic_per_cm": {"r²SCAN+rVV10": 949, "rev-vdW-DF2": 921, "PBEsol": 920}, "range_per_cm": [928, 950], "harmonic_with_D_per_cm": 703, "normal_intensity_km_per_mol": {"r²SCAN+rVV10": 140, "rev-vdW-DF2": 120, "PBEsol": 130}, "in_plane_intensity_km_per_mol": {"PBEsol": 950}}, {"assignment": "Ge–O stretch of OH on Ge", "at": "O73 O75 O81 O83", "modes": 4, "harmonic_per_cm": {"r²SCAN+rVV10": 658, "rev-vdW-DF2": 619, "PBEsol": 640}, "range_per_cm": [639, 658], "harmonic_with_D_per_cm": 644, "normal_intensity_km_per_mol": {"r²SCAN+rVV10": 100, "rev-vdW-DF2": 90, "PBEsol": 95}, "in_plane_intensity_km_per_mol": {"PBEsol": 140}, "bond_Å": {"r²SCAN+rVV10": 1.808, "rev-vdW-DF2": 1.828, "PBEsol": 1.812}, "force_constant_eV_per_Å2": 18.8}], "agreement": "rev-vdW-DF2's wavenumbers lie a mean 4.2% below r²SCAN+rVV10's. PBEsol's wavenumbers lie a mean 2.9% below r²SCAN+rVV10's.", "positions_Å": "Ge49 6.19 5.12 14.02; Ge50 9.03 7.96 14.02; Ge55 11.85 10.77 14.03; Ge56 3.38 2.30 14.02; O73 5.78 5.69 15.69; H74 5.15 5.10 16.11; O75 8.67 8.58 15.68; H76 8.08 7.98 16.16; O81 11.44 11.34 15.69; H82 10.80 10.75 16.11; O83 3.01 2.92 15.68; H84 2.43 2.33 16.16"}, "after_the_step": {"moving_atoms": "Ge₄SiC₃H₁₂O₄", "modes_given": "40 of 72", "bands": [{"assignment": "O–H stretch of OH on Ge", "at": "O73", "modes": 1, "harmonic_per_cm": {"r²SCAN+rVV10": 3776, "rev-vdW-DF2": 3643, "PBEsol": 3677}, "with_anharmonicity_per_cm": 3589, "harmonic_with_D_per_cm": 2749, "normal_intensity_km_per_mol": {"r²SCAN+rVV10": 18, "rev-vdW-DF2": 16, "PBEsol": 20}, "in_plane_intensity_km_per_mol": {"PBEsol": 3.6}, "bond_Å": {"r²SCAN+rVV10": 0.964, "rev-vdW-DF2": 0.975, "PBEsol": 0.974}, "force_constant_eV_per_Å2": 49.2}, {"assignment": "O–H stretch of weakly hydrogen-bonded OH on Ge", "at": "O75 O83", "modes": 2, "harmonic_per_cm": {"r²SCAN+rVV10": 3669, "rev-vdW-DF2": 3492, "PBEsol": 3453}, "range_per_cm": [3658, 3683], "by_field_per_cm": {"normal": 3675, "in_plane": 3669}, "with_anharmonicity_per_cm": 3472, "harmonic_with_D_per_cm": 2672, "normal_intensity_km_per_mol": {"r²SCAN+rVV10": 20, "rev-vdW-DF2": 18, "PBEsol": 21}, "in_plane_intensity_km_per_mol": {"PBEsol": 1600}, "bond_Å": {"r²SCAN+rVV10": 0.97, "rev-vdW-DF2": 0.983, "PBEsol": 0.987}, "force_constant_eV_per_Å2": 46.8, "hydrogen_bond": "2.36 Å from H to O"}, {"assignment": "antisymmetric C–H stretch of CH₃ on Si", "at": "C86 C90 C94", "modes": 6, "harmonic_per_cm": {"r²SCAN+rVV10": 3095, "rev-vdW-DF2": 3007, "PBEsol": 3032}, "range_per_cm": [3084, 3100], "by_field_per_cm": {"normal": 3091, "in_plane": 3099}, "with_anharmonicity_per_cm": 2967, "harmonic_with_D_per_cm": 2288, "normal_intensity_km_per_mol": {"r²SCAN+rVV10": 21, "rev-vdW-DF2": 18, "PBEsol": 8.8}, "in_plane_intensity_km_per_mol": {"PBEsol": 24}, "bond_Å": {"r²SCAN+rVV10": 1.094, "rev-vdW-DF2": 1.103, "PBEsol": 1.104}, "force_constant_eV_per_Å2": 30.0}, {"assignment": "symmetric C–H stretch of CH₃ on Si", "at": "C86 C90 C94", "modes": 3, "harmonic_per_cm": {"r²SCAN+rVV10": 3011, "rev-vdW-DF2": 2931, "PBEsol": 2942}, "range_per_cm": [3007, 3013], "with_anharmonicity_per_cm": 2883, "harmonic_with_D_per_cm": 2163, "normal_intensity_km_per_mol": {"r²SCAN+rVV10": 2.0, "rev-vdW-DF2": 2.0, "PBEsol": 1.5}, "in_plane_intensity_km_per_mol": {"PBEsol": 13}, "bond_Å": {"r²SCAN+rVV10": 1.094, "rev-vdW-DF2": 1.103, "PBEsol": 1.104}, "force_constant_eV_per_Å2": 30.0}, {"assignment": "antisymmetric deformation of CH₃ on Si", "at": "C86 C90 C94", "modes": 6, "harmonic_per_cm": {"r²SCAN+rVV10": 1439, "rev-vdW-DF2": 1400, "PBEsol": 1379}, "range_per_cm": [1418, 1450], "harmonic_with_D_per_cm": 1039, "normal_intensity_km_per_mol": {"r²SCAN+rVV10": 6.0, "rev-vdW-DF2": 5.9, "PBEsol": 5.8}, "in_plane_intensity_km_per_mol": {"PBEsol": 31}}, {"assignment": "umbrella of CH₃ on Si", "at": "C86 C90 C94", "modes": 3, "harmonic_per_cm": {"r²SCAN+rVV10": 1263, "rev-vdW-DF2": 1237, "PBEsol": 1210}, "range_per_cm": [1262, 1269], "harmonic_with_D_per_cm": 1008, "normal_intensity_km_per_mol": {"r²SCAN+rVV10": 20, "rev-vdW-DF2": 16, "PBEsol": 18}, "in_plane_intensity_km_per_mol": {"PBEsol": 110}}, {"assignment": "bend of OH on Ge", "at": "O75 O83", "modes": 2, "harmonic_per_cm": {"r²SCAN+rVV10": 1004, "rev-vdW-DF2": 1012, "PBEsol": 1034}, "range_per_cm": [986, 1018], "by_field_per_cm": {"normal": 998, "in_plane": 1005}, "harmonic_with_D_per_cm": 740, "normal_intensity_km_per_mol": {"r²SCAN+rVV10": 92, "rev-vdW-DF2": 62, "PBEsol": 66}, "in_plane_intensity_km_per_mol": {"PBEsol": 500}}, {"assignment": "bend of OH on Ge", "at": "O73", "modes": 1, "harmonic_per_cm": {"r²SCAN+rVV10": 919, "rev-vdW-DF2": 880, "PBEsol": 879}, "harmonic_with_D_per_cm": 686, "normal_intensity_km_per_mol": {"r²SCAN+rVV10": 31, "rev-vdW-DF2": 25, "PBEsol": 43}, "in_plane_intensity_km_per_mol": {"PBEsol": 180}}, {"assignment": "Si–O stretch of O on Ge and Si", "at": "O81", "share_percent": 65, "mixed_with": "Ge–O stretch of O on Ge and Si (20%)", "modes": 1, "harmonic_per_cm": {"r²SCAN+rVV10": 902, "rev-vdW-DF2": 854, "PBEsol": 866}, "harmonic_with_D_per_cm": 901, "normal_intensity_km_per_mol": {"r²SCAN+rVV10": 170, "rev-vdW-DF2": 180, "PBEsol": 170}, "in_plane_intensity_km_per_mol": {"PBEsol": 210}, "bond_Å": {"r²SCAN+rVV10": 1.665, "rev-vdW-DF2": 1.684, "PBEsol": 1.681}, "force_constant_eV_per_Å2": 20.1}, {"assignment": "rock of CH₃ on Si", "at": "C86 C90 C94", "share_percent": 77, "modes": 3, "harmonic_per_cm": {"r²SCAN+rVV10": 855, "rev-vdW-DF2": 836, "PBEsol": 827}, "range_per_cm": [845, 858], "by_field_per_cm": {"normal": 850, "in_plane": 855}, "harmonic_with_D_per_cm": 738, "normal_intensity_km_per_mol": {"r²SCAN+rVV10": 17, "rev-vdW-DF2": 9.0, "PBEsol": 17}, "in_plane_intensity_km_per_mol": {"PBEsol": 240}}, {"assignment": "rock of CH₃ on Si", "at": "C86 C90 C94", "share_percent": 58, "mixed_with": "antisymmetric Si–C stretch of CH₃ on Si (31%)", "modes": 2, "harmonic_per_cm": {"r²SCAN+rVV10": 756, "rev-vdW-DF2": 739, "PBEsol": 734}, "range_per_cm": [752, 759], "harmonic_with_D_per_cm": 620, "normal_intensity_km_per_mol": {"r²SCAN+rVV10": 4.2, "rev-vdW-DF2": 4.2, "PBEsol": 1.7}, "in_plane_intensity_km_per_mol": {"PBEsol": 56}}, {"assignment": "antisymmetric Si–C stretch of CH₃ on Si", "at": "C90 C94", "share_percent": 50, "mixed_with": "rock of CH₃ on Si (47%)", "modes": 1, "harmonic_per_cm": {"r²SCAN+rVV10": 689, "rev-vdW-DF2": 671, "PBEsol": 668}, "harmonic_with_D_per_cm": 555, "normal_intensity_km_per_mol": {"r²SCAN+rVV10": 0.4, "rev-vdW-DF2": 0.5, "PBEsol": 0.1}, "in_plane_intensity_km_per_mol": {"PBEsol": 0.3}, "bond_Å": {"r²SCAN+rVV10": 1.862, "rev-vdW-DF2": 1.873, "PBEsol": 1.867}, "force_constant_eV_per_Å2": 15.0}, {"assignment": "rock of CH₃ on Si", "at": "C86 C90 C94", "share_percent": 74, "mixed_with": "antisymmetric Si–C stretch of CH₃ on Si (24%)", "modes": 2, "harmonic_per_cm": {"r²SCAN+rVV10": 682, "rev-vdW-DF2": 669, "PBEsol": 657}, "range_per_cm": [668, 685], "normal_intensity_km_per_mol": {"r²SCAN+rVV10": 0.1, "rev-vdW-DF2": 0.3, "PBEsol": 6.5}, "in_plane_intensity_km_per_mol": {"PBEsol": 12}}, {"assignment": "Ge–O stretch of OH on Ge", "at": "O73 O75 O83", "modes": 3, "harmonic_per_cm": {"r²SCAN+rVV10": 654, "rev-vdW-DF2": 613, "PBEsol": 631}, "range_per_cm": [639, 659], "by_field_per_cm": {"normal": 658, "in_plane": 653}, "harmonic_with_D_per_cm": 642, "normal_intensity_km_per_mol": {"r²SCAN+rVV10": 51, "rev-vdW-DF2": 44, "PBEsol": 38}, "in_plane_intensity_km_per_mol": {"PBEsol": 110}, "bond_Å": {"r²SCAN+rVV10": 1.81, "rev-vdW-DF2": 1.83, "PBEsol": 1.816}, "force_constant_eV_per_Å2": 18.8}, {"assignment": "symmetric Si–C stretch of CH₃ on Si", "at": "C86 C90 C94", "modes": 1, "harmonic_per_cm": {"r²SCAN+rVV10": 632, "rev-vdW-DF2": 611, "PBEsol": 619}, "normal_intensity_km_per_mol": {"r²SCAN+rVV10": 0.0, "rev-vdW-DF2": 0.6, "PBEsol": 0.1}, "in_plane_intensity_km_per_mol": {"PBEsol": 4.2}, "bond_Å": {"r²SCAN+rVV10": 1.863, "rev-vdW-DF2": 1.874, "PBEsol": 1.868}, "force_constant_eV_per_Å2": 15.0}, {"assignment": "Ge–O stretch of O on Ge and Si", "at": "O81", "share_percent": 52, "mixed_with": "Si–O stretch of O on Ge and Si (24%)", "modes": 1, "harmonic_per_cm": {"r²SCAN+rVV10": 504, "rev-vdW-DF2": 482, "PBEsol": 475}, "harmonic_with_D_per_cm": 475, "normal_intensity_km_per_mol": {"r²SCAN+rVV10": 2.5, "rev-vdW-DF2": 2.3, "PBEsol": 1.8}, "in_plane_intensity_km_per_mol": {"PBEsol": 83}, "bond_Å": {"r²SCAN+rVV10": 1.798, "rev-vdW-DF2": 1.816, "PBEsol": 1.804}, "force_constant_eV_per_Å2": 17.8}, {"assignment": "torsion of OH on Ge", "at": "O75", "modes": 1, "harmonic_per_cm": {"r²SCAN+rVV10": 435, "rev-vdW-DF2": 488, "PBEsol": 537}, "harmonic_with_D_per_cm": 313, "normal_intensity_km_per_mol": {"r²SCAN+rVV10": 1.9, "rev-vdW-DF2": 1.1, "PBEsol": 0.3}, "in_plane_intensity_km_per_mol": {"PBEsol": 70}}, {"assignment": "torsion of OH on Ge", "at": "O83", "modes": 1, "harmonic_per_cm": {"r²SCAN+rVV10": 396, "rev-vdW-DF2": 429, "PBEsol": 488}, "harmonic_with_D_per_cm": 292, "normal_intensity_km_per_mol": {"r²SCAN+rVV10": 2.9, "rev-vdW-DF2": 2.4, "PBEsol": 1.9}, "in_plane_intensity_km_per_mol": {"PBEsol": 54}}], "agreement": "rev-vdW-DF2's wavenumbers lie a mean 1.7% below r²SCAN+rVV10's, and it agrees on the order of 29 of 30 pairs of bands 20 to 200 cm⁻¹ apart. PBEsol's wavenumbers lie a mean 0.2% below r²SCAN+rVV10's, and it agrees on the order of 28 of 30 pairs of bands 20 to 200 cm⁻¹ apart.", "positions_Å": "Ge49 6.24 5.17 13.98; Ge50 8.97 7.89 14.03; Ge55 0.60 -0.49 14.02; Ge56 3.32 2.25 14.03; O73 6.04 5.95 15.63; H74 5.64 5.36 16.27; O75 8.35 8.20 15.69; H76 7.62 7.59 15.87; O81 0.43 0.24 15.65; O83 2.75 2.65 15.69; H84 2.04 2.04 15.93; Si85 -0.44 -0.26 16.98; C86 -0.08 -2.06 17.31; H87 0.98 -2.23 17.53; H88 -0.66 -2.43 18.16; H89 -0.35 -2.69 16.45; C90 0.16 0.80 18.39; H91 -0.36 0.57 19.32; H92 -0.01 1.86 18.17; H93 1.24 0.67 18.56; C94 -2.25 0.01 16.68; H95 -2.46 1.07 16.51; H96 -2.85 -0.32 17.53; H97 -2.61 -0.56 15.81"}, "difference_spectrum": {"about": "r²SCAN+rVV10's harmonic spectrum of the moving groups alone, after the step less before, for a field along the normal, with Gaussian lines 20 cm⁻¹ wide at half height. These are its largest peaks above 1080 cm⁻¹ that come from the bands given, each as the km/mol of one line of the same height. A band that only shifts makes a loss beside a gain, though one of the two can be too low or too weak to be listed. Gases aren't included. Nor are any groups that were held, whose intensities can change by as much or more, as an adsorbate screens or turns them.", "peaks": [{"per_cm": 3781, "gain": 12, "mostly": "O–H stretch of OH on Ge"}, {"per_cm": 3758, "loss": 56, "mostly": "O–H stretch of OH on Ge"}, {"per_cm": 3683, "gain": 14, "mostly": "O–H stretch of weakly hydrogen-bonded OH on Ge"}, {"per_cm": 3658, "gain": 6.5, "mostly": "O–H stretch of weakly hydrogen-bonded OH on Ge"}, {"per_cm": 3091, "gain": 17, "mostly": "antisymmetric C–H stretch of CH₃ on Si"}, {"per_cm": 3012, "gain": 2.0, "mostly": "symmetric C–H stretch of CH₃ on Si"}, {"per_cm": 1443, "gain": 4.3, "mostly": "antisymmetric deformation of CH₃ on Si"}, {"per_cm": 1264, "gain": 18, "mostly": "umbrella of CH₃ on Si"}], "held_groups": "By PBEsol's forces in fields of ±0.1 V/Å, and with each bond as a local mode, the held bonds' stretches' summed normal intensity goes from 76 to 68 km/mol for 4 Ge–H."}, "run_times": ["r²SCAN+rVV10 relaxation in VASP, after a rough warm-up in PBEsol, 2 runs (84 to 96 atoms): 1,689 to 2,275 s each on 32 vCPUs (AMD EPYC, Intel Xeon).", "r²SCAN+rVV10 force constants and dipole derivatives by finite differences in VASP, after a rough warm-up in PBEsol, 12 runs (84 to 96 atoms): 1,504 to 17,244 s each on 32 vCPUs (AMD EPYC, Intel Xeon).", "r²SCAN+rVV10 forces in two fields along the normal in VASP, after a rough warm-up in PBEsol, 2 runs (84 to 96 atoms): 629 to 866 s each on 32 vCPUs (AMD EPYC, Intel Xeon).", "rev-vdW-DF2 relaxation in VASP, after a rough warm-up in PBEsol, 2 runs (84 to 96 atoms): 1,137 to 2,138 s each on 16 vCPUs (AMD EPYC, Intel Xeon).", "rev-vdW-DF2 force constants and dipole derivatives by finite differences in VASP, after a rough warm-up in PBEsol, 13 runs (84 to 96 atoms): 1,119 to 11,639 s each on 16 vCPUs (AMD EPYC, Intel Xeon).", "rev-vdW-DF2 forces in two fields along the normal in VASP, after a rough warm-up in PBEsol, 2 runs (84 to 96 atoms): 771 to 1,043 s each on 16 vCPUs (AMD EPYC).", "PBEsol relaxation in VASP, after a rough warm-up in PBEsol, 2 runs (84 to 96 atoms): 1,191 to 2,037 s each on 16 vCPUs (AMD EPYC, Intel Xeon).", "PBEsol force constants and dipole derivatives by finite differences in VASP, after a rough warm-up in PBEsol, 13 runs (84 to 96 atoms): 735 to 7,416 s each on 16 vCPUs (AMD EPYC).", "PBEsol Born charges by perturbation theory in VASP, after a rough warm-up in PBEsol, 2 runs (84 to 96 atoms): 3,606 to 3,821 s each on 16 vCPUs (AMD EPYC).", "PBEsol forces in two fields along the normal in VASP, after a rough warm-up in PBEsol, 2 runs (84 to 96 atoms): 464 to 579 s each on 16 vCPUs (AMD EPYC)."]}